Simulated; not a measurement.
{"material": "amorphous SiO₂/largely crystalline HfO₂ with an oxide layer of 50% B and 50% Ra", "family": "dipole layers between amorphous silica and largely crystalline hafnia", "design": {"dopant": "Ra", "codopant": "B", "share": 50}, "added_cations_1e14_per_cm2": {"B": 3.63, "Ra": 3.63}, "method": "Learned potentials made this structure. NEP89 quenched the two films, and PET-MAD relaxed them, and then, with every mass set to 25 u, melted the middle of the stack at 5000 K, held it at 3200 K for 4.5 ps, cooled it to 1400 K in 9 ps and then to 100 K, and relaxed it. r²SCAN at 500 eV (PAW, Γ point, dipole correction) then relaxed it for up to 12 steps, towards 0.12 eV/Å. Atoms tagged 0 stayed where the potentials put them, and those tagged 2 moved as one body. The undoped stacks' and crystalline oxides' values were calculated beforehand in the DFT code, with the same PAW files. A threshold shift is the vacuum step of a blank, which is the same stack with a layer of HfO₂, less this stack's.", "check_against_measurements": "This method missed its check: for six elements, differences between mean shifts were 0.32 V off, where 0.25 was allowed and predicting no change gives 0.44. That supports a large change's direction, and not its size. The other quantities are unchecked. No measured shift was compared for B. No measured shift was compared for Ra.", "limits": "There is no silicon channel, gate metal or fixed charge, and the layer was put at the interface by hand. The potentials have no explicit long-range electrostatics. PET-MAD's energies favour large dipoles more than r²SCAN's do, so it probably exaggerates differences between layers. The slab's free faces can set its gap. The melt's height is fixed by an assumed volume for each oxide, which the added thickness mostly repeats.", "note": "This is one small glass. Its step scatters from glass to glass by 0.6 to 1.2 V, depending on the layer, so only the mean of many is a prediction. A state's shares are as the DFT code divides it among the atoms, and another division would give other shares.", "zero_of_the_shifts": "The blank only adds HfO₂ to HfO₂, which should shift nothing, yet its vacuum step lies 0.26 ± 0.05 V from that of the stack with no layer, for an unknown cause. So the zero of these shifts is unsure by about that much, and those from the blank were mostly more negative than the measured ones.", "threshold_shift_of_all_cells_V": {"mean": -0.933, "standard_error": 0.08, "cells": 128, "mean_from_the_stack_with_no_layer": -0.669}, "r2SCAN": {"vacuum_step_hafnia_less_silica_eV": -0.251, "slab_gap_eV": 2.9, "highest_filled_state_shares": {"O": 0.94, "Si": 0.0, "Hf": 0.05, "B": 0.0, "Ra": 0.02}, "lowest_empty_state_shares": {"O": 0.37, "Si": 0.0, "Hf": 0.53, "B": 0.0, "Ra": 0.1}, "threshold_shift_V": -1.337, "largest_force_left_eV_per_angstrom": 0.114, "dopants": {"B": {"effective_coordination_number": 2.9, "oxygen_bond_angstrom": 1.367, "share_of_its_oxygens_on_Si": 0.36, "share_of_its_oxygens_on_Hf": 0.45}, "Ra": {"effective_coordination_number": 5.56, "oxygen_bond_angstrom": 2.772, "share_of_its_oxygens_on_Si": 0.0, "share_of_its_oxygens_on_Hf": 0.89}}, "Si_O_Si_bridges": 47, "oxygens_on_one_Si": 3, "O_O_bonds": 0}, "structure_from_the_learned_potentials": {"cell_angstrom": [10.5, 10.5, 29.0], "elements": "O Si O O Si O O O O O O O Si Si O O Si Si O O Si O O O O O O Si Si O Si Si O Si Si Si O Si O O O Si Si O O O O O Si Si O O Si Si O O O O O O Si O O O O Si O O O O Si O O O O Hf O O Hf O O O O O O O Hf O O O O O O Hf O O O O Hf O O O Hf Hf O O Hf Hf O O O O O O O O Hf O Hf O Hf Hf O Hf O Hf O Hf O Hf Hf O Hf O O Hf O Hf Hf O O Hf O Hf O B B O Ra O B O Ra O O O Ra O Ra B O O", "tags": "111010100010011100000100100111111011000101011111000100100001010010110010122222112211112221212122112212111122211111121222122221212111212122211211111111111111111111", "positions_angstrom": [[2.363, 5.031, 9.968], [1.749, 8.018, 11.634], [9.358, 2.337, 11.421], [10.174, 3.996, 5.009], [5.298, 1.658, 11.478], [6.128, 1.006, 5.487], [5.513, 1.556, 9.875], [4.032, 7.667, 8.11], [0.287, 7.834, 7.325], [8.171, 8.088, 7.675], [5.028, 0.053, 12.347], [9.475, 1.37, 5.4], [5.433, 10.312, 6.381], [3.456, 4.056, 9.257], [9.719, 8.575, 9.676], [8.808, 10.226, 11.571], [9.619, 8.668, 8.075], [2.504, 10.096, 6.643], [2.319, 4.42, 5.388], [2.261, 8.677, 5.841], [0.765, 8.012, 5.781], [6.863, 7.004, 9.722], [1.303, 0.606, 6.27], [10.314, 9.224, 5.17], [8.342, 7.622, 11.759], [5.412, 8.695, 6.064], [7.575, 3.194, 5.311], [2.098, 5.11, 11.553], [4.504, 9.09, 11.702], [4.857, 4.416, 10.012], [6.862, 7.077, 11.325], [8.282, 1.175, 11.077], [10.271, 3.956, 9.568], [4.936, 7.294, 6.806], [5.055, 4.634, 11.604], [0.198, 3.021, 10.837], [6.409, 2.52, 7.613], [6.594, 1.3, 8.675], [6.242, 6.45, 7.253], [3.013, 2.524, 9.375], [8.523, 5.543, 8.233], [9.409, 8.77, 11.248], [10.264, 0.127, 6.054], [8.005, 1.146, 9.461], [3.593, 5.022, 12.258], [9.209, 7.117, 15.252], [6.288, 5.643, 11.869], [5.737, 8.096, 11.895], [9.132, 2.937, 5.718], [0.816, 5.0, 5.641], [6.099, 10.469, 7.864], [2.129, 7.975, 10.05], [6.217, 2.586, 5.988], [9.75, 4.507, 8.107], [1.524, 6.494, 12.102], [9.269, 3.171, 7.322], [0.504, 5.069, 7.239], [4.152, 6.164, 5.93], [0.719, 6.55, 5.077], [4.292, 9.362, 10.136], [3.755, 4.588, 6.16], [9.114, 2.306, 18.224], [2.544, 9.824, 8.235], [3.454, 4.271, 7.724], [0.368, 8.764, 11.962], [7.463, 6.754, 8.246], [5.414, 3.188, 12.277], [6.945, 1.438, 11.92], [3.888, 0.28, 6.24], [4.923, 3.544, 5.662], [3.243, 8.67, 9.096], [9.679, 10.195, 7.517], [1.222, 2.727, 18.62], [2.78, 2.411, 21.971], [0.055, 2.402, 22.166], [4.185, 7.652, 22.461], [2.813, 0.654, 23.922], [8.064, 0.654, 23.922], [10.217, 4.157, 18.439], [5.457, 5.972, 19.286], [0.048, 5.899, 22.17], [8.058, 4.153, 23.936], [8.906, 5.911, 18.379], [9.425, 3.96, 20.332], [6.303, 8.774, 16.258], [6.59, 5.893, 16.89], [9.431, 4.149, 22.461], [2.808, 4.151, 23.931], [0.374, 0.648, 23.98], [9.101, 7.616, 20.374], [2.772, 5.897, 21.974], [3.526, 6.135, 17.725], [8.022, 5.897, 21.976], [10.414, 7.425, 18.78], [8.031, 2.413, 21.975], [0.055, 9.397, 22.162], [7.523, 4.688, 14.335], [4.025, 7.681, 20.424], [1.522, 2.402, 23.553], [8.061, 7.65, 23.926], [9.365, 0.702, 20.371], [5.62, 7.657, 23.991], [6.173, 3.257, 14.488], [0.002, 0.792, 18.436], [5.042, 9.314, 14.256], [3.478, 4.032, 20.068], [4.184, 4.153, 22.46], [6.773, 2.405, 23.558], [5.301, 9.402, 22.169], [0.221, 0.486, 16.56], [1.689, 7.978, 19.498], [9.947, 4.436, 16.466], [5.653, 1.143, 14.382], [4.018, 0.803, 20.279], [4.568, 3.973, 15.204], [0.37, 7.65, 23.986], [7.974, 2.32, 19.9], [5.624, 0.653, 23.983], [9.436, 7.648, 22.458], [5.617, 4.153, 23.99], [7.979, 9.49, 19.832], [4.19, 0.655, 22.457], [2.809, 7.65, 23.928], [6.768, 5.902, 23.561], [5.306, 2.406, 22.168], [7.407, 5.997, 19.803], [5.298, 5.905, 22.175], [5.334, 7.333, 17.684], [2.779, 9.401, 21.973], [3.002, 6.075, 19.63], [3.163, 9.39, 19.734], [6.948, 3.985, 19.637], [1.521, 9.398, 23.553], [9.49, 9.416, 18.474], [8.031, 9.4, 21.974], [2.595, 2.201, 19.996], [0.367, 4.149, 23.987], [9.441, 0.65, 22.456], [6.771, 9.402, 23.555], [1.71, 0.345, 19.385], [6.97, 0.65, 19.323], [1.517, 5.897, 23.557], [1.049, 5.592, 18.999], [8.311, 5.486, 15.937], [4.433, 7.516, 15.639], [5.318, 8.509, 15.386], [5.298, 0.049, 13.767], [4.023, 9.032, 18.026], [5.2, 3.626, 17.781], [0.398, 7.628, 16.854], [2.631, 1.944, 10.548], [6.992, 2.666, 16.138], [2.466, 5.527, 15.354], [3.073, 8.668, 12.371], [0.979, 3.997, 11.931], [1.264, 1.783, 10.704], [2.295, 9.598, 15.812], [6.869, 8.013, 19.054], [8.059, 0.35, 15.904], [0.003, 7.51, 15.513], [3.556, 1.682, 11.5], [0.989, 7.734, 14.62]]}, "structure_after_r2SCAN": {"cell_angstrom": [10.5, 10.5, 29.0], "elements": "O Si O O Si O O O O O O O Si Si O O Si Si O O Si O O O O O O Si Si O Si Si O Si Si Si O Si O O O Si Si O O O O O Si Si O O Si Si O O O O O O Si O O O O Si O O O O Si O O O O Hf O O Hf O O O O O O O Hf O O O O O O Hf O O O O Hf O O O Hf Hf O O Hf Hf O O O O O O O O Hf O Hf O Hf Hf O Hf O Hf O Hf O Hf Hf O Hf O O Hf O Hf Hf O O Hf O Hf O B B O Ra O B O Ra O O O Ra O Ra B O O", "tags": "111010100010011100000100100111111011000101011111000100100001010010110010122222112211112221212122112212111122211111121222122221212111212122211211111111111111111111", "positions_angstrom": [[2.408, 5.087, 9.971], [1.774, 8.015, 11.651], [9.388, 2.328, 11.391], [10.174, 3.996, 5.009], [5.327, 1.618, 11.485], [6.128, 1.006, 5.487], [5.508, 1.532, 9.863], [4.032, 7.667, 8.11], [0.287, 7.834, 7.325], [8.171, 8.088, 7.675], [5.095, 0.025, 12.428], [9.475, 1.37, 5.4], [5.433, 10.312, 6.381], [3.481, 4.085, 9.273], [9.742, 8.515, 9.662], [8.839, 10.212, 11.47], [9.619, 8.668, 8.075], [2.504, 10.096, 6.643], [2.319, 4.42, 5.388], [2.261, 8.677, 5.841], [0.765, 8.012, 5.781], [6.862, 6.999, 9.721], [1.303, 0.606, 6.27], [10.314, 9.224, 5.17], [8.342, 7.613, 11.749], [5.412, 8.695, 6.064], [7.575, 3.194, 5.311], [2.144, 5.116, 11.564], [4.519, 9.101, 11.741], [4.892, 4.407, 10.022], [6.861, 7.051, 11.334], [8.315, 1.171, 11.025], [10.293, 3.95, 9.55], [4.936, 7.294, 6.806], [5.092, 4.582, 11.629], [0.234, 3.009, 10.821], [6.409, 2.52, 7.613], [6.594, 1.3, 8.675], [6.242, 6.45, 7.253], [3.023, 2.562, 9.417], [8.523, 5.543, 8.233], [9.42, 8.742, 11.231], [10.264, 0.127, 6.054], [8.028, 1.166, 9.406], [3.628, 4.988, 12.263], [9.152, 6.996, 15.564], [6.323, 5.605, 11.87], [5.725, 8.064, 11.891], [9.132, 2.937, 5.718], [0.816, 5.0, 5.641], [6.099, 10.469, 7.864], [2.149, 7.98, 10.06], [6.217, 2.586, 5.988], [9.75, 4.507, 8.107], [1.577, 6.495, 12.13], [9.269, 3.171, 7.322], [0.504, 5.069, 7.239], [4.152, 6.164, 5.93], [0.719, 6.55, 5.077], [4.311, 9.367, 10.16], [3.755, 4.588, 6.16], [9.115, 2.207, 18.492], [2.544, 9.824, 8.235], [3.454, 4.271, 7.724], [0.37, 8.733, 11.95], [7.463, 6.754, 8.246], [5.411, 3.127, 12.289], [6.975, 1.416, 11.842], [3.888, 0.28, 6.24], [4.923, 3.544, 5.662], [3.262, 8.682, 9.118], [9.679, 10.195, 7.517], [1.201, 2.626, 18.932], [2.741, 2.299, 22.238], [0.016, 2.29, 22.433], [4.146, 7.54, 22.728], [2.774, 0.542, 24.189], [8.025, 0.542, 24.19], [10.191, 4.06, 18.68], [5.489, 5.933, 19.518], [0.009, 5.787, 22.437], [8.019, 4.041, 24.204], [8.886, 5.807, 18.618], [9.394, 3.86, 20.599], [6.278, 8.732, 16.426], [6.552, 5.871, 17.059], [9.392, 4.037, 22.729], [2.77, 4.039, 24.199], [0.335, 0.536, 24.248], [9.089, 7.502, 20.629], [2.733, 5.785, 22.241], [3.532, 6.078, 17.987], [7.983, 5.785, 22.243], [10.405, 7.328, 18.997], [7.992, 2.301, 22.243], [0.016, 9.285, 22.429], [7.511, 4.654, 14.451], [3.999, 7.572, 20.689], [1.483, 2.29, 23.821], [8.022, 7.538, 24.194], [9.342, 0.599, 20.652], [5.581, 7.545, 24.258], [6.209, 3.18, 14.657], [0.033, 0.714, 18.736], [5.076, 9.288, 14.374], [3.48, 3.947, 20.353], [4.146, 4.041, 22.728], [6.734, 2.293, 23.825], [5.262, 9.29, 22.436], [0.283, 0.394, 16.885], [1.673, 7.878, 19.738], [9.933, 4.339, 16.718], [6.014, 1.035, 14.407], [4.019, 0.686, 20.572], [4.545, 3.821, 15.278], [0.331, 7.538, 24.253], [7.955, 2.228, 20.15], [5.585, 0.541, 24.251], [9.397, 7.536, 22.725], [5.578, 4.041, 24.257], [7.993, 9.381, 20.086], [4.151, 0.543, 22.724], [2.77, 7.538, 24.196], [6.729, 5.79, 23.828], [5.267, 2.294, 22.436], [7.407, 5.886, 20.044], [5.259, 5.793, 22.442], [5.336, 7.3, 17.901], [2.74, 9.288, 22.24], [2.962, 5.989, 19.872], [3.157, 9.283, 19.994], [6.937, 3.882, 19.847], [1.482, 9.286, 23.821], [9.51, 9.315, 18.751], [7.992, 9.288, 22.241], [2.618, 2.107, 20.264], [0.328, 4.037, 24.255], [9.402, 0.537, 22.723], [6.732, 9.29, 23.823], [1.73, 0.249, 19.674], [7.015, 0.542, 19.491], [1.478, 5.785, 23.825], [1.025, 5.493, 19.258], [8.257, 5.333, 16.143], [4.37, 7.539, 15.815], [5.301, 8.483, 15.545], [5.47, -0.021, 13.857], [4.022, 8.979, 18.284], [5.123, 3.675, 17.974], [0.421, 7.507, 17.077], [2.657, 1.915, 10.562], [6.996, 2.793, 16.367], [2.504, 5.53, 15.526], [3.077, 8.698, 12.383], [1.021, 3.992, 11.89], [1.287, 1.757, 10.704], [2.278, 9.485, 16.058], [6.885, 7.95, 19.256], [7.986, 0.334, 16.462], [-0.046, 7.399, 15.752], [3.582, 1.576, 11.487], [0.875, 7.646, 14.802]]}, "run_times": ["melt and quench of 2 cells with the learned potential PET-MAD, 64 runs (162 atoms): 3,363 to 5,382 s each on 4 vCPUs (AMD EPYC).", "r²SCAN relaxation, 128 runs (162 atoms): 277 to 1,927 s each on 16 vCPUs (AMD EPYC, Intel Xeon).", "HSE06 single point, 4 runs (162 atoms): 402 to 919 s each on 16 vCPUs (AMD EPYC, Intel Xeon)."]}